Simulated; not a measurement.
{"formula": "Ce3WO6Cl3", "space_group": "P6_3/m", "property": "refractive index and optical absorption", "method": {"name": "r²SCAN+U by independent particles, moved to HSE06's gap, without excitons, local fields, phonons or spin–orbit coupling", "program": "dft", "known_error": "We have no test on magnets, and in our tests on 54 other crystals with direct gaps over 1.2 eV, it missed the refractive index measured below the gap by 3% on average."}, "notes": ["Spin–orbit coupling, which is left out, splits a partly filled f shell, and may change the gap and this spectrum markedly.", "The onsets share the error of HSE06's gap. We have no test on such magnets, and in our tests on 44 magnetic insulators of 3d metals HSE06 missed the measured gap by 0.7 eV on average.", "The remaining notes are on the crystal's structure and ground state.", "In our tests on UO₂, CeO₂ and CeF₃, the gap in r²SCAN+U was about 1 to 3 eV too narrow (against the measured gaps in Chen and Kaltsoyannis, J. Phys. Chem. C 126, 11426, 2022; Lukens et al., Chemical Science, 2023; and Itoh et al., Journal of Luminescence, 2009).", "r²SCAN+U can choose the wrong magnetic order, or give one to a crystal that really has none."], "caution": "The crystal's structure or ground state is in some doubt; see the notes after the results.", "values": {"refractive_index_at_long_wavelengths": 2.07, "electronic_permittivity": 4.3, "refractive_index_at_589_nm": 2.12, "refractive_index_at_589_nm_by_polarisation": {"across c": 2.09, "along c": 2.18}, "birefringence_at_long_wavelengths": 0.077, "birefringence_at_589_nm": 0.082, "abbe_number": 28, "onset_of_direct_absorption_at_1_per_μm_eV": 2.94, "onset_above_band_gap_eV": 0.04, "onset_of_direct_absorption_at_10_per_μm_eV": 5.33, "direct_absorption_at_589_nm_per_μm": 0, "efficiency_of_an_ideal_solar_cell_0.5_μm_thick_by_direct_absorption_percent": 4.2}, "structure": {"cell": {"a": 9.39, "c": 5.413}, "sites": [["Ce", "6h", 0.406, 0.0892, 0.25], ["W", "2c", "1/3", "2/3", 0.25], ["O", "12i", 0.1621, 0.5274, 0.0216], ["Cl", "6h", 0.0478, 0.8055, 0.25]], "relaxed_in": "r²SCAN+U (U = 1 eV on Ce and 3 eV on W)", "starting_structure": "a calculated one from the Materials Project"}, "ground_state": {"method": "r²SCAN+U", "program": "dft", "energy_above_hull_meV_per_atom": 0, "magnetic_order": "ferromagnetic", "kind_of_order_is_decided_in_this_method": false}, "notes_on_the_results": {"notes": ["Every transition is moved up by 1.39 eV, which makes the least direct gap 2.91 eV, as in HSE06. That is also its band gap, to within 0.02 eV.", "The transition across r²SCAN+U's least direct gap, at M, is weak: its Kane energy 2|p|²/m is 0.01 eV, as a mean over polarisations (0.02 across c and 0.01 along c). Several states lie at each end, and the Kane energy is summed over those at one end. The first transition at that point whose mean Kane energy is 1 eV or more lies 2.45 eV higher.", "Some polarisation reaches 1 per μm at 2.93 eV, and at 3.24 eV all of them do, a spread of 0.31 eV. By axis, it is first reached at 2.93 eV across c and 3.24 eV along c. In between, the strongest absorption falls back to 0.21 per μm, at 3.19 eV.", "Up to 10 eV, the mean ε₂, smoothed by 0.1 eV, has peaks of 0.29 at 3.4 eV and 5.0 at 7.0 eV.", "Sunlight (AM1.5G) offers 2.5 mA/cm² above the band gap of 2.90 eV, of which a film 500 nm thick on a mirror, with no reflection at its front, absorbs 1.8. With only the radiative loss of a perfect absorber with that gap, a film's efficiency would be 4.2%.", "In a magnet one shift for all transitions is crude, and those within an ion's own shell, which colour many such crystals, are missing. Its magnetic order, with its orbitals, has less symmetry than the given structure, and so adds to any difference between polarisations. Domains, or warmth, would average that part out. If p, d or f levels of W form a band edge, spin–orbit coupling mixes them, which can brighten a weak or forbidden transition, though not one that parity forbids, and can shrink the spread between polarisations. r²SCAN+U misplaces the f levels of Ce, so the transitions from or to them are unreliable.", "The remaining notes are on the crystal's structure and ground state.", "The magnetic order is undecided, since the lowest states are too close to rank with confidence.", "An order of the f orbitals shifts atoms by up to 0.01 Å, which is averaged out in the structure that is given."]}, "run_times": {"this_property": ["HSE06 single point with band energies (26 atoms, 24 k-points, bands at 1 k-point, spin-polarised): 19 min on 16 vCPUs (Intel Xeon).", "r²SCAN+U single point with independent-particle optics, 2 runs (26 atoms, 112 k-points, spin-polarised): 2.5 min (1 k-point for the optics, 121 empty bands) and 98 min (167 empty bands, k·p interpolation between the k-points) on 16 vCPUs (Intel Xeon).", "Together these used 32 vCPU-hours."]}}